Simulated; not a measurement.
{"formula": "Co2Ir3", "space_group": "R-3m", "property": "surface energy and work function", "of": {"face": "(0 1 -1 2)", "termination": "Ir, with Co at 0.46 Å, Ir at 0.93 Å and Co at 1.39 Å beneath it as cut"}, "method": {"name": "r²SCAN on a slab", "program": "dft", "known_error": "In our r²SCAN tests on four faces of Fe and Ni, work functions were 0.25 to 1.0 eV too low, and Fe's mean surface energy matched measurement; other magnets' are untested."}, "notes": ["The slab was started in the crystal's magnetic order, and no other was tried at the face.", "The surface stress is rough: in our test on one face of a metal, it went from 0.8 to 1.9 N/m with the mesh and the thickness.", "The moments are sizes, for each element's outermost atoms, however deep those lie. Each is within a sphere whose radius is about 0.4 of its atom's shortest bond, so a change in that bond at the face changes the value by that alone.", "The cut breaks 28.0 Ir–Ir (2.67 to 2.77 Å), 14.0 Co–Co (2.67 Å) and 14.0 Co–Ir (2.58 to 2.60 Å) bonds per nm², for the two new faces together.", "The slab is bare and stoichiometric. A learned potential (PET-OMat) chose its cut and starting positions, from which r²SCAN relaxed it. A reconstruction may have been missed, and no other thickness was tried.", "The values leave out spin–orbit coupling.", "The remaining notes are on the crystal's structure and ground state.", "r²SCAN puts the magnetic metals Cr, Fe and Co too low in energy beside many of their compounds, so one that has been made can seem unstable, most of all where that element is among its competing phases.", "r²SCAN can give a metal moments that are too large, or that the real one lacks, and can choose the wrong order."], "values": {"surface_energy_J_per_m2": 2.58, "work_function_eV": 5.11, "tensile_surface_stress_averaged_over_directions_N_per_m": 2.7, "outer_atoms_move_out_from_slab_middle_A": {"Ir": -0.1}, "moment_within_spheres_of_topmost_atoms_μB": {"Co": 2.1}, "their_moment_within_spheres_in_the_crystal_μB": {"Co": 2.01}}, "structure": {"cell": {"a": 2.668, "c": 31.848}, "sites": [["Co", "6c", 0, 0, 0.3991], ["Ir", "3a", 0, 0, 0], ["Ir", "6c", 0, 0, 0.2027]], "relaxed_in": "r²SCAN", "starting_structure": "a calculated one from the Alexandria database", "slab": {"atoms": 25, "thickness_A": 11.4, "surface_cell": {"a": 2.67, "b": 10.73, "gamma": 90.0}}}, "ground_state": {"method": "r²SCAN", "program": "dft", "energy_above_hull_meV_per_atom": 39, "magnetic_order": "antiferromagnetic"}, "notes_on_the_results": {"notes": ["Another cut of this face gives 2.57 J/m²."]}, "run_times": {"this_property": ["The learned potential PET-OMat, first guess at the structure, which DFT may not use (5 atoms): 8 s on 4 vCPUs (AMD EPYC).", "The learned potential PET-OMat, screening and relaxations of candidate slabs, 3 runs (at most 96 atoms): from 31 s (1 face) to 77 s (14 faces) on 16 vCPUs (AMD EPYC), summing to 2.4 min.", "r²SCAN relaxation in a fixed cell (5 atoms, 196 k-points, spin-polarised, cell with vacuum, 4 steps): 19 s on 4 vCPUs (Intel Xeon 6975P-C).", "r²SCAN single point, 2 runs (5 atoms, spin-polarised): 15 s (441 k-points, cell with vacuum) and 2.2 min (3,087 k-points) on 4 vCPUs.", "r²SCAN relaxation in a fixed cell, 3 runs (spin-polarised, cell with vacuum): from 7.7 min (50 atoms, 28 k-points, 5 steps) to 21 min (50 atoms, 28 k-points, 6 steps) on 16 vCPUs (Intel Xeon), summing to 39 min.", "r²SCAN relaxation in a fixed cell (25 atoms, 56 k-points, spin-polarised, cell with vacuum, 4 steps): 7 s on one H100 GPU.", "r²SCAN single point, 7 runs (spin-polarised): from 2.4 min (10 atoms, 1,827 k-points) to 13 min (25 atoms, 126 k-points, cell with vacuum) on 16 vCPUs (Intel Xeon), summing to 42 min.", "r²SCAN single point (5 atoms, 3,654 k-points, spin-polarised): 7 s on one H100 GPU.", "Together these used 22 vCPU-hours and 14 s of an H100.", "These runs were for 5 cuts of its faces together."]}}